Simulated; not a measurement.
{"formula": "K2EuSiSe5", "space_group": "P2_1/c", "property": "relaxed structure and ground state", "method": {"name": "BLYP", "program": "dft", "in_general": "The crystal is relaxed with density functional theory in a plane-wave PAW code, using BLYP, a GGA functional, with spin. DFT starts from a learned potential's guess (PET-MAD or PET-OMat) where that lies near the starting structure, and from the starting structure too where the guess goes far. A few collinear magnetic orders are tried wherever a moment survives, and the relaxation keeps the starting symmetry unless such an order lowers it. All this is at 0 K, for perfectly ordered crystals, without zero-point energy, spin–orbit coupling, a Hubbard U or long-range dispersion forces."}, "notes": ["Eu's 4f electrons are in the valence. Functionals often place such levels poorly, and we haven't tested BLYP on them."], "caution": "Some of these results are doubtful; see the notes after them.", "values": {"volume_Å3_per_atom": 32.22, "density_g_per_cm3": 3.74, "formation_energy_eV_per_atom": -1.124, "band_gap_eV": 0.15, "least_direct_gap_eV": 0.16, "magnetic_order": "ferromagnetic", "net_spin_moment_μB_per_formula_unit": 7.0, "largest_atomic_spin_moment_μB": 6.83}, "structure": {"cell": {"a": 12.159, "b": 10.306, "c": 9.258, "beta": 91.11}, "sites": [["K", "4e", 0.0652, 0.1836, 0.0696], ["K", "4e", 0.206, 0.5622, 0.8876], ["Eu", "4e", 0.4726, 0.2131, 0.1288], ["Si", "4e", 0.25, 0.0346, 0.7987], ["Se", "4e", 0.0778, 0.49, 0.1966], ["Se", "4e", 0.2327, 0.6147, 0.4922], ["Se", "4e", 0.2861, 0.2437, 0.8773], ["Se", "4e", 0.3967, 0.5187, 0.154], ["Se", "4e", 0.4064, 0.5801, 0.6487]], "relaxed_in": "BLYP", "starting_structure": "a measured one from the Crystallography Open Database", "before_relaxation": {"space_group": "P2_1/c", "cell": {"a": 11.669, "b": 9.844, "c": 8.917, "beta": 91.58}, "sites": [["K", "4e", 0.0602, 0.1973, 0.0443], ["K", "4e", 0.1959, 0.5581, 0.8718], ["Eu", "4e", 0.4838, 0.2337, 0.1029], ["Si", "4e", 0.2526, 0.0218, 0.7879], ["Se", "4e", 0.0742, 0.5159, 0.1947], ["Se", "4e", 0.2427, 0.622, 0.4944], ["Se", "4e", 0.2855, 0.2404, 0.8495], ["Se", "4e", 0.3977, 0.5405, 0.139], ["Se", "4e", 0.4063, 0.5638, 0.6556]]}}, "measured": ["Measured at 171 K: a = 11.669 Å, b = 9.844 Å, c = 8.917 Å and β = 91.58° (Evenson and Dorhout, Inorganic Chemistry, 2001; COD 4319632). The relaxed volume is 13.3% larger. In the measured cell, the relaxed fractional coordinates put the farthest atom 0.34 Å from its measured place. One K atom's nearest K in the measured crystal lies at 3.93 Å, and in the relaxed one those two lie 4.24 Å apart. Either the calculation or the measurement may be at fault, since published coordinates are often much less sure than the cell."], "notes_on_the_results": {"notes": ["Relaxed K₂EuSiSe₅: space group P2_1/c, 36 atoms in the primitive cell, 32.22 Å³ per atom, 3.74 g/cm³", "Neighbours: K1 has 7 Se at 3.31 to 3.95 Å and 1 Si at 3.73 Å [1 more Se at 4.50 Å]. K2 has 7 Se at 3.33 to 3.72 Å. Eu has 8 Se (7 at 3.13 to 3.29 and 1 at 3.91 Å) [1 more Se at 4.15 Å]. Si has 4 Se at 2.29 to 2.37 Å [SiSe₄ tetrahedron, angles 98 to 116°]. Se1 has 1 Si at 2.29 Å and 5 K at 3.37 to 3.90 Å. Se2 has 1 Si at 2.37 Å, 1 Se at 2.56 Å (Si–Se–Se 105°), 4 K (1 at 3.48, 2 at 3.72 and 1 at 3.76 Å) and 1 Eu at 3.91 Å. Se3 has 1 Si at 2.31 Å, 2 Eu at 3.23 and 3.29 Å and 3 K (1 at 3.31, 1 at 3.43 and 1 at 3.95 Å). Se4 has 1 Si at 2.32 Å, 2 Eu at 3.23 and 3.29 Å and 1 K at 3.38 Å. Se5 has 1 Se at 2.56 Å, 3 Eu (1 at 3.13 and 2 at 3.29 Å) and 1 K at 3.33 Å.", "DFT ends in this structure both from the starting structure and from a learned potential's guess.", "Formation energy: −1.124 eV per atom, from bcc K (space group Im-3m), bcc Eu (space group Im-3m, antiferromagnetic in BLYP), Si (space group Fd-3m) and trigonal Se (space group P3_121).", "Magnetism: undecided, since the lowest states are too close to rank with confidence. One has opposed spins and no net moment, and the results here are for another, which is ferromagnetic, with a net moment of 7.00 μB per formula unit (μ₀M = 0.281 T). The moments within atomic spheres, whose radii are about 0.4 of each atom's shortest bond and so grow with it, are Eu 6.83 μB.", "This is the lowest state found from 13 collinear starts. On the structure relaxed from parallel spins, rougher runs with fewer k-points give the states these energies in meV per Eu, by the share of Eu–Eu pairs that are opposed: none at 4.69 Å, none at 5.05 Å and all at 12.16 Å, 0.0; parallel, 0; none at 4.69 Å, all at 5.05 Å and none at 12.16 Å, +0.1; none at 4.69 Å, all at 5.05 Å and all at 12.16 Å, +0.1; all at 4.69 Å, all at 5.05 Å and all at 12.16 Å, +0.3. The list leaves out further states, from +0.2 up.", "Band gap (BLYP): 0.15 eV, from the top of the valence bands at Γ in the majority spin to the bottom of the conduction bands at a point near k = (0.34, 0.01, 0.18) in the other. At their nearest, the two edges' k-points lie 0.22 Å⁻¹ apart. The least direct gap within one spin is 0.16 eV, at a point near k = (0.32, 0.02, 0.2). Here k is in the reciprocal axes of the conventional cell."]}, "run_times": {"this_calculation": ["The learned potential PET-OMat, first guess at the structure, which DFT may not use (36 atoms): 8 s on 4 vCPUs (Intel Xeon).", "BLYP single point, 23 runs (spin-polarised): from 16 s (36 atoms, 12 k-points) to 1.8 min (36 atoms, 36 k-points) on 16 vCPUs, summing to 15 min.", "BLYP relaxation, 2 runs (36 atoms, spin-polarised): 2.5 min (24 k-points, 13 steps) and 3.5 min (12 k-points, 9 steps) on 16 vCPUs.", "BLYP single point with band energies, 3 runs (36 atoms, 36 k-points, spin-polarised): from 89 s (bands at 23 k-points) to 2.1 min (bands at 34 k-points) on 16 vCPUs, summing to 5.1 min.", "Together these used 6.9 vCPU-hours."]}}